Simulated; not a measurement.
{"reaction": "[Ti(PO₄)(OH)₃(H₂O)]²⁻ + H₃PO₄ ⇌ [Ti(HPO₄)₂(OH)₂(H₂O)]²⁻ + H₂O", "what": "Exchange of hydroxide, oxide or water for H₃PO₄, to give Ti(IV) with 2 × phosphate, at a net charge of −2", "ligand": {"name": "phosphate", "as_a_neutral_molecule": "H₃PO₄", "SMILES_without_its_movable_protons,_and_with_its_donors_numbered": "[O-:1]P([O-:2])([O-:3])=[O:4]"}, "about": "An equilibrium in water at 25 °C and infinite dilution, of the sort that decides what wet etches, cleans and polishes dissolve and keep in solution. A complex here has one central atom, and is given in its lowest form found, with whatever number of bound waters that has. Ions and ligands are crossed to fill series, so many of these species would really precipitate, polymerise or react further, or form too slowly to be seen, and none of that is considered.", "series": ["Exchange of hydroxide, oxide or water for H₃PO₄, to give M(IV) with 2 × phosphate, at a net charge of −2", "Exchange of hydroxide, oxide or water for L, with a charge of 0, to give Ti(IV) with 2 × L, at a net charge of −2", "Exchange of hydroxide, oxide or water for H₃PO₄, to give Ti(IV) with n × phosphate, at a net charge of −2", "Exchange of hydroxide, oxide or water for H₃PO₄, to give Ti(IV) with 2 × phosphate, at a net charge of q"], "method": {"solvent": "There are two models of the water, both inside a continuum. The fuller one gives each solute 12 explicit outer waters, beyond any that are bound to its centre. The other has no outer waters. The continuum has no hydrogen bonds, and hydrates small or highly charged ions too weakly, so without outer waters a reaction that neutralises charge is often too favourable by many powers of ten.", "structures": "The learned potential OrbMol-v2, with a cheap continuum and corrections from DFT, searched the number of bound waters, the donors, the protons' places, the shape and the conformation. The lowest forms were then relaxed in B3LYP-D4 by PySCF, in C-PCM water with SMD's radii, with def2-SVP on H to F, def2-TZVP on heavier atoms (less the main groups' f functions), and diffuse functions on N, chalcogens and halogens. They were ranked by their free energy in ωB97M-V, the main method, less 8 kJ/mol for each bound water, which is our estimate of its gain from outer waters. The lowest was given outer waters, as were any close second and any likely form with one or two more bound waters, which may last only among outer ones. The lowest of those was then taken, by that method and the potential's vibrations, or by DFT's own where those were in doubt. It's used in every method. The model with no outer waters uses the form from which that cluster was begun, which needn't be its own lowest. Except under its clusters, a species is described below as it is with no outer waters.", "outer_waters": "The learned potential searched about 250 arrangements of the outer waters on that form, and B3LYP-D4 relaxed the whole of the likeliest cluster in which the solute keeps its protons and ligands. Its vibrations are from one-sided differences of DFT's forces, less the potential's estimate of their anharmonic error. A solute X has the chemical potential of X(H₂O)₁₂, less that of (H₂O)₁₂ at a twelfth of the liquid's concentration. One minimum so stands for the liquid's many arrangements. Bound waters may come off as it relaxes, which leaves more than 12 outer ones, and those further ones are subtracted at water's own chemical potential. The solute's conformation isn't searched again among the waters, so it may keep an inner hydrogen bond that they would really open. A free ligand, or an ion with only water's ligands, usually has the mean of two or three independent searches. Any CCSD(T) value with outer waters is ωB97M-V's, plus what CCSD(T) changes in the reaction without them, in which each proton is for this counted as H₃O⁺ less H₂O. There is none if a species has another form among the waters.", "free_energies": "All methods share the terms for nuclear motion: a rigid rotor with B3LYP-D4's unscaled harmonic vibrations, from differences of its forces, with Grimme's free-rotor entropy for modes under about 100 cm⁻¹. Small imaginary wavenumbers, which waters' nearly free turns often give, count as real. The terms include the spin's multiplicity and the symmetry number, which for a complex and its clusters is that of its donors on the nearest ideal polyhedron, halved if it's chiral and its ligand isn't. A linear complex has the whole molecule's, if that is larger. Other forms, conformers and orbital degeneracy aren't counted. Solutes are at 1 mol/L, and water is the pure liquid.", "stand_ins": "So it searched again, with a closed-shell element standing in for the centre, for the forms and outer waters of [Ti(PO₄)(OH)₃(H₂O)]²⁻, and for the forms and outer waters of [Ti(HPO₄)₂(OH)₂(H₂O)]²⁻. DFT relaxed both results with the real element, and the second was taken if it was clearly lower or a new form.", "energies": "Final energies are single points by PySCF, in the def2-TZVPD basis with density fitting, in SMD's continuum of water at 25 °C, with SMD18's radii for Br and I and at least 2 Å for each metal. Elements past Kr have def2's scalar-relativistic core potentials, and there is no other relativity, no spin–orbit coupling and no counterpoise correction. The second continuum is C-PCM, with 1.2 times the van der Waals radii (1.32 Å for H, and at least 2.4 Å for metals) and no surface tensions. The values in a vacuum are on the same structures. There most ions with two or more negative charges don't bind their last electrons, which only the basis holds in. CCSD(T) is a composite estimate of its basis limit in a vacuum, with ωB97M-V's solvation energy added: Hartree–Fock in quadruple zeta, MP2's correlation extrapolated from triple and quadruple zeta (both by PySCF), and Psi4's DLPNO-CCSD(T) less its local MP2 in triple zeta, with its normal cut-offs, but for a tight one on pairs and looser ones on triples. The bases are jun-cc-pV(n+d)Z for H, B to F and Al to Cl, cc-pwCVnZ for the d block, and aug-cc-pwCVnZ less its highest diffuse shell for the heavier p block, with core potentials from Cu on. The d block's outer cores and the heavier p block's d shells are correlated, and other cores are frozen. On 14 small reactions of ours, the local approximation was 0.014 eV (0.6% of their mean size) from canonical CCSD(T) on average, and at most 0.04 eV (3%), and bound every complex a little too weakly. The local approximation can err more for a metal's oxo ions than for other species. On seven such reactions it was within 0.04 eV of canonical CCSD(T) for four, and off by 1.0, 2.2 and 2.3 powers of ten for the rest, the last being for HMnO₄'s pKa with no outer waters, which it puts at −2.0 against the canonical −4.3 (about 50% off).", "water": "With outer waters, a water molecule's chemical potential is the step from (H₂O)₁₂ to (H₂O)₁₃, by the means of about 16 searches of each. Without them, it's that of one molecule in the continuum, at 55.34 mol/L.", "properties": "Charges, spins and Wiberg's bond orders are of ωB97M-V's orbitals in SMD, in intrinsic atomic orbitals that are built on the free atoms' Hartree–Fock orbitals. The frontier levels are that calculation's too, where the lowest empty one is often a diffuse state, and the dipole is about the centre of mass.", "tests": "Of 464 species that were searched again with twice the starts, 13 came out over 14 kJ/mol lower with outer waters, which is 2.5 powers of ten in a constant, and 13 as much higher. The largest fall was 25 kJ/mol. Of 925 searches of outer waters on ions that had several, 1 ended over 25 kJ/mol above their middle one, or the lower of two. Such a stray is left out, but wouldn't be noticed in a complex with a ligand, which nearly always has only one. In 189 reactions with no outer waters, ωB97M-V/def2-QZVPPD was 2.9 kJ/mol from the main method on average (4.2% of their free energies' mean size). In 189 reactions with no outer waters, ωB97M-V by Psi4 was 0.9 kJ/mol from the main method on average (1.3% of their free energies' mean size).", "runs": "The runs below include those on rival forms, whose warnings needn't apply to the forms that are used."}, "results": [{"model": "with 12 outer waters", "equation": "[Ti(PO₄)(OH)₃(H₂O)]²⁻ + H₃PO₄ ⇌ [Ti(HPO₄)₂(OH)₂(H₂O)]²⁻ + H₂O", "known_error": "We found too few measured constants of this sort to check it. As a rough guide, this is the check of our binding constants. Against 553 binding constants that were measured, or follow from measured constants, ωB97M-V's values with 12 outer waters were 2.5 powers of ten off on average (50% of their mean size), with a mean error of +1.8.", "scatter": "Independent searches of one solute's outer waters scatter by about 6 kJ/mol, which here is a standard deviation of about 1.5 in the value.", "log₁₀ K of exchange": {"ωB97M-V": 7.0, "PBE0-D3(BJ)": 5.3, "r²SCAN-D4": 4.0, "CCSD(T)": 7.4}, "agreement": "The 4 methods agree in sign, and span 3.4, or 49% of ωB97M-V's value. They share the structures and the model of the water, whose errors aren't in that spread."}, {"model": "with no outer waters", "equation": "[Ti(PO₄)(OH)₃(H₂O)]²⁻ + H₃PO₄ ⇌ [Ti(HPO₄)₂(OH)₂(H₂O)]²⁻ + H₂O", "known_error": "We found too few measured constants of this sort to check it. As a rough guide, this is the check of our binding constants. Against 553 binding constants that were measured, or follow from measured constants, ωB97M-V's values with no outer waters were 9.3 powers of ten off on average (185% of their mean size), with a mean error of +9.3.", "log₁₀ K of exchange": {"ωB97M-V": 13.3, "PBE0-D3(BJ)": 14.2, "r²SCAN-D4": 13.6, "LC-ωPBE-D3(BJ)": 14.2, "CCSD(T)": 13.6}, "agreement": "The 5 methods agree in sign, and span 0.9, or 7% of ωB97M-V's value. They share the structures and the model of the water, whose errors aren't in that spread.", "in_another_continuum": {"ωB97M-V in C-PCM": 15.9}}], "free_energy's_parts_kJ_per_mol": {"ωB97M-V energy in a vacuum": -241.5, "ωB97M-V SMD solvation": 136.8, "B3LYP-D4 nuclear motion, with spin and symmetry": 29.0, "total with no outer waters": -75.7, "ωB97M-V change to the model with outer waters": 35.6, "total with 12 outer waters": -40.1}, "species": [{"species": "[Ti(PO₄)(OH)₃(H₂O)]²⁻", "spin": "singlet", "coordination_number": 6, "shape": "distorted octahedral", "opposite_each_other": ["H₂O and OH", "OH and phosphoryl O of PO₄", "OH and phosphoryl O of PO₄"], "bonds_to_the_centre": [{"donor": "phosphoryl O of PO₄", "B3LYP-D4_lengths_Å": [1.99, 2.062], "ωB97M-V_bond_orders": [0.59, 0.48]}, {"donor": "OH", "B3LYP-D4_lengths_Å": [1.855, 1.875, 1.876], "ωB97M-V_bond_orders": [0.92, 0.86, 0.86]}, {"donor": "H₂O", "B3LYP-D4_lengths_Å": [2.412], "ωB97M-V_bond_orders": [0.18]}], "ωB97M-V_charges_e": {"Ti": 1.46, "PO₄": -2.19, "H₂O": 0.04, "OH, on average": -0.44}, "most_positive_proton": {"on": "O", "ωB97M-V_charge_e": 0.413, "B3LYP-D4_bond_length_Å": 0.969}, "ωB97M-V_levels_eV": {"highest filled": -9.478, "lowest empty": 0.842}, "ωB97M-V_dipole_D": 9.51, "ωB97M-V_SMD_solvation_energy_kJ_per_mol": -881.9, "CCSD_T1_diagnostic": 0.022, "B3LYP-D4_zero_point_energy_kJ_per_mol": 208.7, "symmetry_number": 1, "searched": {"relaxations by the learned potential": 1320, "constitutions ranked by DFT": 127, "forms that DFT began to relax": 29}, "other_forms": [{"form": "[Ti(PO₄)(OH)₃]²⁻", "spin": "singlet", "shape": "trigonal bipyramidal", "donors": {"phosphoryl O of PO₄": 2, "OH": 3}, "free_energy_above_it_with_no_outer_waters_kJ_per_mol": {"ωB97M-V": -1.7, "PBE0-D3(BJ)": -5.3, "r²SCAN-D4": 2.0, "LC-ωPBE-D3(BJ)": -5.8}}, {"form": "[TiO(HPO₄)(OH)₂]²⁻", "spin": "singlet", "shape": "square pyramidal", "donors": {"phosphoryl O of HPO₄": 2, "OH": 2, "O": 1}, "the_ligands'_movable_protons_are_on": {"phosphoryl O": 1}, "free_energy_above_it_with_no_outer_waters_kJ_per_mol": {"ωB97M-V": -1.7, "PBE0-D3(BJ)": -2.2, "r²SCAN-D4": 7.3, "LC-ωPBE-D3(BJ)": -7.9}}], "forms_compared_with_outer_waters": {"about": "Each is from its own search, and as DFT left it. Their free energies are by ωB97M-V and the learned potential's vibrations, and are unsure by about 10 kJ/mol. ", "forms": [{"form": "[Ti(PO₄)(OH)₃(H₂O)]²⁻", "spin": "singlet", "shape": "octahedral", "donors": {"phosphoryl O of PO₄": 2, "H₂O": 1, "OH": 3}, "free_energy_kJ_per_mol": 0}, {"form": "[Ti(PO₄)(OH)₃]²⁻", "spin": "singlet", "shape": "trigonal bipyramidal", "donors": {"phosphoryl O of PO₄": 2, "OH": 3}, "free_energy_kJ_per_mol": 13}]}, "its_clusters_with_outer_waters": [{"hydrogen_bonds_given_to_the_outer_waters": 4, "hydrogen_bonds_taken_from_them": 9, "ωB97M-V_charge_on_them_e": -0.4, "B3LYP-D4_bonds_to_the_centre_Å": {"phosphoryl O of PO₄": [2.064, 2.07], "OH": [1.816, 1.844, 1.885], "H₂O": [2.46]}, "ωB97M-V_chemical_potential_less_that_with_no_outer_waters_kJ_per_mol": -31.4}]}, {"species": "H₃PO₄", "spin": "singlet", "the_ligands'_movable_protons_are_on": {"phosphoryl O": 3}, "most_positive_proton": {"on": "O", "ωB97M-V_charge_e": 0.447, "B3LYP-D4_bond_length_Å": 0.974}, "ωB97M-V_most_negative_donor's_charge_e": -1.07, "ωB97M-V_levels_eV": {"highest filled": -11.411, "lowest empty": 0.732}, "ωB97M-V_dipole_D": 5.22, "ωB97M-V_SMD_solvation_energy_kJ_per_mol": -77.8, "CCSD_T1_diagnostic": 0.0125, "B3LYP-D4_zero_point_energy_kJ_per_mol": 125.3, "symmetry_number": 1, "searched": {"relaxations by the learned potential": 176, "constitutions ranked by DFT": 1, "forms that DFT began to relax": 5}, "its_clusters_with_outer_waters": [{"hydrogen_bonds_given_to_the_outer_waters": 3, "hydrogen_bonds_taken_from_them": 3, "ωB97M-V_charge_on_them_e": 0.23, "ωB97M-V_chemical_potential_less_that_with_no_outer_waters_kJ_per_mol": -22.8}, {"hydrogen_bonds_given_to_the_outer_waters": 3, "hydrogen_bonds_taken_from_them": 5, "ωB97M-V_charge_on_them_e": 0.2, "ωB97M-V_chemical_potential_less_that_with_no_outer_waters_kJ_per_mol": -31.6}, {"hydrogen_bonds_given_to_the_outer_waters": 3, "hydrogen_bonds_taken_from_them": 4, "ωB97M-V_charge_on_them_e": 0.23, "ωB97M-V_chemical_potential_less_that_with_no_outer_waters_kJ_per_mol": -32.0}]}, {"species": "[Ti(HPO₄)₂(OH)₂(H₂O)]²⁻", "spin": "singlet", "coordination_number": 6, "shape": "distorted octahedral", "opposite_each_other": ["H₂O and OH", "OH and phosphoryl O of HPO₄", "phosphoryl O of HPO₄ and phosphoryl O of HPO₄"], "bonds_to_the_centre": [{"donor": "phosphoryl O of HPO₄", "B3LYP-D4_lengths_Å": [1.902, 2.039, 2.086], "ωB97M-V_bond_orders": [0.72, 0.51, 0.43]}, {"donor": "OH", "B3LYP-D4_lengths_Å": [1.829, 1.829], "ωB97M-V_bond_orders": [1.0, 1.0]}, {"donor": "H₂O", "B3LYP-D4_lengths_Å": [2.348], "ωB97M-V_bond_orders": [0.2]}], "ωB97M-V_charges_e": {"Ti": 1.46, "HPO₄, on average": -1.41, "H₂O": 0.06, "OH, on average": -0.36}, "the_ligands'_movable_protons_are_on": {"phosphoryl O": 2}, "most_positive_proton": {"on": "O", "ωB97M-V_charge_e": 0.418, "B3LYP-D4_bond_length_Å": 0.969}, "ωB97M-V_levels_eV": {"highest filled": -9.959, "lowest empty": 0.607}, "ωB97M-V_dipole_D": 9.7, "ωB97M-V_SMD_solvation_energy_kJ_per_mol": -792.1, "CCSD_T1_diagnostic": 0.0201, "B3LYP-D4_zero_point_energy_kJ_per_mol": 280.9, "symmetry_number": 0.5, "searched": {"relaxations by the learned potential": 616, "constitutions ranked by DFT": 64, "forms that DFT began to relax": 18}, "other_forms": [{"form": "[Ti(HPO₄)₂(OH)₂]²⁻", "spin": "singlet", "shape": "octahedral", "donors": {"phosphoryl O of HPO₄": 4, "OH": 2}, "the_ligands'_movable_protons_are_on": {"phosphoryl O": 2}, "free_energy_above_it_with_no_outer_waters_kJ_per_mol": {"ωB97M-V": -10.5, "PBE0-D3(BJ)": -7.3, "r²SCAN-D4": -5.8, "LC-ωPBE-D3(BJ)": -12.0}}, {"form": "[Ti(HPO₄)₂(OH)₂]²⁻", "spin": "singlet", "shape": "trigonal bipyramidal", "donors": {"phosphoryl O of HPO₄": 3, "OH": 2}, "the_ligands'_movable_protons_are_on": {"phosphoryl O": 2}, "free_energy_above_it_with_no_outer_waters_kJ_per_mol": {"ωB97M-V": -1.4, "PBE0-D3(BJ)": -6.4, "r²SCAN-D4": 0.3, "LC-ωPBE-D3(BJ)": -6.4}}], "B3LYP-D4_harmonic_wavenumbers_cm⁻¹": "40 80 90 102 116 143 150 178 188 209 217 237 244 254 268 289 302 328 338 376 402 426 449 483 491 496 507 526 544 574 590 632 646 667 668 728 812 843 900 940 958 1010 1025 1126 1146 1203 1232 1597 2924 3384 3484 3782 3805 3812", "B3LYP-D4_atoms_Å": "Ti 0.000 0.000 0.000; O -1.477 1.328 -0.638; P -2.548 0.225 -0.899; O -1.758 -0.984 -0.309; O -3.922 0.463 -0.393; O -2.631 0.011 -2.487; O 1.249 1.384 -0.374; P 1.399 2.561 -1.421; O 2.573 3.432 -1.104; O 1.346 1.954 -2.813; O 0.067 3.447 -1.186; O 0.104 -0.270 -2.330; O 0.989 -1.538 0.059; O -0.147 0.280 1.801; H -1.719 -0.149 -2.824; H 0.613 0.538 -2.666; H -0.713 2.848 -1.071; H 0.605 -1.051 -2.609; H 1.057 -2.233 -0.613; H -0.372 1.151 2.163", "forms_compared_with_outer_waters": {"about": "Each is from its own search, and as DFT left it. Their free energies are by ωB97M-V and the learned potential's vibrations, and are unsure by about 10 kJ/mol. ", "forms": [{"form": "[Ti(HPO₄)₂(OH)₂(H₂O)]²⁻", "spin": "singlet", "shape": "octahedral", "donors": {"phosphoryl O of HPO₄": 3, "H₂O": 1, "OH": 2}, "the_ligands'_movable_protons_are_on": {"phosphoryl O": 2}, "free_energy_kJ_per_mol": 0}, {"form": "[Ti(HPO₄)₂(OH)₂]²⁻", "spin": "singlet", "shape": "octahedral", "donors": {"phosphoryl O of HPO₄": 4, "OH": 2}, "the_ligands'_movable_protons_are_on": {"phosphoryl O": 2}, "free_energy_kJ_per_mol": 31}]}, "its_clusters_with_outer_waters": [{"hydrogen_bonds_given_to_the_outer_waters": 3, "hydrogen_bonds_taken_from_them": 9, "ωB97M-V_charge_on_them_e": -0.3, "B3LYP-D4_bonds_to_the_centre_Å": {"phosphoryl O of HPO₄": [1.899, 2.009, 2.126], "OH": [1.821, 1.841], "H₂O": [2.338]}, "ωB97M-V_chemical_potential_less_that_with_no_outer_waters_kJ_per_mol": -33.7}], "the_first_cluster's_B3LYP-D4_atoms_Å": "Ti 0.000 0.000 0.000; O -1.629 1.095 -0.818; P -2.591 -0.116 -0.765; O -1.668 -1.119 -0.004; O -3.937 0.113 -0.167; O -2.783 -0.670 -2.253; O 1.101 1.387 -0.685; P 1.061 2.417 -1.870; O 2.181 3.415 -1.744; O 1.006 1.636 -3.176; O -0.313 3.220 -1.675; O -0.004 -0.698 -2.231; O 1.180 -1.390 0.257; O -0.135 0.647 1.697; H -1.889 -0.850 -2.626; H 0.417 0.035 -2.746; H -1.036 2.584 -1.436; H 0.563 -1.500 -2.333; H 1.399 -2.026 -0.466; H 0.138 1.598 1.885; O 1.636 -2.841 -2.019; H 1.390 -3.758 -2.210; H 2.502 -2.668 -2.482; O 0.581 3.143 2.178; H 1.457 3.340 1.744; H 0.725 3.291 3.125; O 3.510 0.491 -3.639; H 4.013 1.015 -2.970; H 2.589 0.827 -3.544; O -6.247 -0.426 -1.561; H -5.958 -0.712 -2.440; H -5.408 -0.238 -1.077; O 3.367 -0.869 1.754; H 2.602 -1.099 1.162; H 3.941 -1.649 1.753; O 3.929 -2.128 -3.199; H 3.766 -1.161 -3.385; H 4.086 -2.531 -4.066; O -2.883 0.800 2.572; H -3.375 0.601 1.753; H -1.942 0.725 2.307; O 1.391 -0.485 3.776; H 0.761 -0.130 3.113; H 2.185 -0.670 3.235; O -1.446 1.589 -4.479; H -2.036 1.171 -3.834; H -0.576 1.628 -4.019; O 2.910 3.675 0.919; H 3.500 2.892 1.006; H 2.647 3.665 -0.032; O 4.657 2.175 -1.763; H 3.819 2.694 -1.777; H 4.698 1.828 -0.845; O 4.576 1.431 0.941; H 5.399 1.504 1.448; H 4.160 0.579 1.231"}], "run_times": ["a search by a learned potential (OrbMol-v2, with a cheap continuum), with single points by B3LYP-D4 in C-PCM water in PySCF (18 atoms): 221 s on 16 vCPUs (AMD EPYC).", "relaxation of the likeliest forms by B3LYP-D4 in C-PCM water, in PySCF, 6 runs (15 to 18 atoms): 246 to 582 s each on 8 vCPUs (AMD EPYC).", "a search by a learned potential (OrbMol-v2, with a cheap continuum), with single points and forces by B3LYP-D4 in C-PCM water in PySCF, 3 runs (18 to 26 atoms): 310 to 964 s each on 16 vCPUs (AMD EPYC).", "a search by a learned potential (OrbMol-v2, with a cheap continuum and a closed-shell stand-in for the centre), with single points by B3LYP-D4 in C-PCM water in PySCF (18 atoms): 198 s on 16 vCPUs (AMD EPYC).", "a search by a learned potential (OrbMol-v2, with a cheap continuum and a closed-shell stand-in for the centre), with single points and forces by B3LYP-D4 in C-PCM water in PySCF, 3 runs (18 to 26 atoms): 237 to 1,141 s each on 16 vCPUs (AMD EPYC, Intel Xeon).", "a search by a learned potential (OrbMol-v2, with a cheap continuum), with single points by B3LYP-D4 in C-PCM water in PySCF, 2 runs (3 to 8 atoms): 18 to 64 s each on 8 vCPUs (AMD EPYC).", "relaxation of the likeliest forms by B3LYP-D4 in C-PCM water, in PySCF, 2 runs (3 to 8 atoms): 17 to 136 s each on 4 vCPUs (AMD EPYC).", "vibrations by B3LYP-D4 in C-PCM water, in PySCF, 2 runs (3 to 8 atoms): 5 to 113 s each on 4 vCPUs (AMD EPYC).", "def2-TZVPD single points in PySCF, in four functionals in SMD water, and in ωB97M-V also in C-PCM and a vacuum, 20 runs (3 to 18 atoms): 11 to 912 s each on 4 vCPUs (AMD EPYC, Intel Xeon).", "vibrations by B3LYP-D4 in C-PCM water, in PySCF, 6 runs (12 to 20 atoms): 127 to 824 s each on 16 vCPUs (AMD EPYC, Intel Xeon).", "a search for forms with more bound waters by a learned potential (OrbMol-v2, with a cheap continuum), with single points by B3LYP-D4 in C-PCM water in PySCF, 2 runs (18 to 23 atoms): 48 to 110 s each on 8 vCPUs (AMD EPYC).", "a search of outer waters by a learned potential (OrbMol-v2, with a cheap continuum), 7 runs (44 to 56 atoms): 655 to 1,294 s each on 32 vCPUs (AMD EPYC).", "relaxation with outer waters by B3LYP-D4 in C-PCM water, in PySCF, 7 runs (44 to 51 atoms): 477 to 1,279 s each on 16 vCPUs (AMD EPYC, Intel Xeon).", "a search of outer waters by a learned potential (OrbMol-v2, with a cheap continuum), with a closed-shell stand-in for the centre, 4 runs (48 to 56 atoms): 960 to 1,533 s each on 32 vCPUs (AMD EPYC).", "def2-TZVPD single points in PySCF, in three functionals in SMD water, 3 runs (51 to 56 atoms): 692 to 1,205 s each on 32 vCPUs (AMD EPYC).", "def2-TZVPD single points in PySCF, in three functionals in SMD water, 4 runs (44 to 48 atoms): 518 to 1,081 s each on 16 vCPUs (AMD EPYC, Intel Xeon).", "vibrations with outer waters by B3LYP-D4 in C-PCM water, in PySCF, 8 runs (44 to 56 atoms): 1,465 to 3,753 s each on 32 vCPUs (AMD EPYC, Intel Xeon).", "relaxation of the likeliest forms by B3LYP-D4 in C-PCM water, in PySCF, 2 runs (23 to 26 atoms): 887 to 1,203 s each on 16 vCPUs (AMD EPYC, Intel Xeon).", "def2-TZVPD single points in PySCF, in four functionals in SMD water, and in ωB97M-V also in C-PCM and a vacuum, 5 runs (20 to 23 atoms): 570 to 1,366 s each on 8 vCPUs (AMD EPYC, Intel Xeon).", "relaxation with outer waters by B3LYP-D4 in C-PCM water, in PySCF, 4 runs (53 to 56 atoms): 1,007 to 5,296 s each on 32 vCPUs (AMD EPYC, Intel Xeon)."]}